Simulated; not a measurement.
{"formula": "Rb2PaPuO6", "space_group": "P4/mmm", "property": "a calculation that gave no result", "of": {"calculation": "an absorption spectrum", "settings": {"gap": "HSE06", "wavelength": 589, "thickness": 500}}, "method": {"name": "an absorption spectrum, for the crystal as relaxed in r²SCAN", "program": "dft"}, "notes": ["The remaining notes are on the crystal's structure and ground state.", "Few compounds of Pa have been made, so a missing competing phase is likelier than usual.", "A partly filled 5f shell has several states in r²SCAN, and a calculation can end in one that is up to 0.1 eV per atom above the lowest, with another gap and another ranking of the magnetic orders.", "The ground state's two gaps alone don't show whether spin–orbit coupling has inverted the bands.", "With moments on an open 5f shell, the gap in r²SCAN was typically one to two thirds of HSE06's in our tests, both without spin–orbit coupling, which may narrow them.", "r²SCAN can choose the wrong magnetic order, or give one to a crystal that really has none."], "caution": "The crystal's structure or ground state is in some doubt; see the notes after the results.", "structure": {"cell": {"a": 4.337, "c": 8.676}, "sites": [["Rb", "2g", 0, 0, 0.2568], ["Pa", "1c", 0.5, 0.5, 0], ["Pu", "1d", 0.5, 0.5, 0.5], ["O", "2e", 0, 0.5, 0.5], ["O", "2f", 0, 0.5, 0], ["O", "2h", 0.5, 0.5, 0.2537]], "relaxed_in": "r²SCAN", "starting_structure": "a calculated one from the Alexandria database"}, "ground_state": {"method": "r²SCAN", "program": "dft", "energy_above_hull_meV_per_atom": 34, "magnetic_order": "antiferromagnetic"}, "notes_on_the_results": {"notes": ["The electrons settled in another state when the spectrum was calculated.", "The remaining notes are on the crystal's structure and ground state.", "The ground state's moments on plutonium are the spins alone, without the orbital moments that spin–orbit coupling brings. The real moments on plutonium, and their order, may be quite different, or they may vanish."]}, "run_times": {"this_calculation": ["r²SCAN single point with independent-particle optics (20 atoms, 144 k-points, 1 k-point for the optics, 75 empty bands, spin-polarised): 30 s on 16 vCPUs (AMD EPYC)."]}}